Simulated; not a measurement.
{"formula": "SrCa2LaS4", "space_group": "P2/m", "property": "orbital make-up of the electronic states", "method": {"name": "r²SCAN, with Löwdin's projections of the states", "program": "our DFT code", "known_error": "In our tests on 61 crystals, our DFT code and VASP agreed within 0.05 eV on a centre and 1 point on a share nine times in ten, but another choice of orbitals often changes a share by 10 to 60% of itself, and typically moves a centre by 0.1 eV, or by 0.3 for an early metal's d and 0.7 for a metal's p."}, "notes": ["Our DFT code projects the states on free atoms' orbitals, made orthogonal by Löwdin's method, and our own script averages over energy, so counts and shares are approximate.", "A shell's centre is the mean energy of the middle 80% of its filled states, over all its element's atoms, and its marks are the means around their 10% and 90% points. Its count includes its share of the bonds, so a formally empty shell has one too.", "Energies are from the Fermi level, and states are counted down to −12 eV, or −17 for La 5d and S 3p. A shell may have gaps between its marks, so its centre is a mean and needn't be a level. Weight in a distant band can pull a mark far out, and the centre too.", "Densities of states are of both spins, and are converged to about 5%, except beside narrow peaks and in dips. Those at the Fermi level are averaged over about 0.1 eV, so beside a steep edge they take in its tail.", "The rest of the states lies in shells that aren't named, such as most elements' outer s, or in no orbital, as between the atoms. Most metals' empty p shells aren't projected on, so their neighbours' counts and shares take in part of that weight.", "The empty d shells of Sr and Ca are projected on for the shares, and not for the counts.", "The d shells of Sr, Ca and La are wide enough to take in part of the neighbours' states, so their weight in the filled states and at the Fermi level can be too high.", "The f shell of La is empty in the free atom, so its count is mixed in from other states, and its weight in the filled states and at the Fermi level depends much on the projection."], "values": {"filled_shells": {"La 5d": {"electrons_per_atom": 2.1, "centre_eV": null, "lower_mark_eV": null, "upper_mark_eV": -0.2}, "La 4f": {"electrons_per_atom": 0.2, "centre_eV": -3.64, "lower_mark_eV": -4.9, "upper_mark_eV": -0.2}, "S 3p": {"electrons_per_atom": 5.2, "centre_eV": -4.44, "lower_mark_eV": -5.4, "upper_mark_eV": -3.8}}, "states_at_the_fermi_level_per_eV_per_atom": 0.26, "mean_states_per_eV_per_atom_in_ranges_from_the_fermi_level": {"−1.5 to 0 eV": 0.083, "−0.3 to 0 eV": 0.22, "0 to 0.3 eV": 0.34, "0 to 1.5 eV": 1.22}, "shares_at_the_fermi_level_percent": {"La 5d": 46, "Ca 3d": 23, "Sr 4d": 14, "S 3p": 7, "La 4f": 6, "the rest": 5}, "states_at_the_fermi_level_per_eV_per_atom_of_its_element": {"Sr 4d": 0.28, "Ca 3d": 0.24, "La 5d": 0.94, "La 4f": 0.11, "S 3p": 0.035}}, "structure": {"cell": {"a": 7.129, "b": 4.109, "c": 7.151, "beta": 109.46}, "sites": [["Sr", "1a", 0, 0, 0], ["Ca", "1e", 0.5, 0.5, 0], ["Ca", "1g", 0.5, 0, 0.5], ["La", "1f", 0, 0.5, 0.5], ["S", "2m", 0.2608, 0, 0.7515], ["S", "2n", 0.2613, 0.5, 0.2576]], "relaxed_in": "r²SCAN", "starting_structure": "a calculated one from the Alexandria database"}, "ground_state": {"method": "r²SCAN", "program": "our DFT code", "energy_above_hull_meV_per_atom": 52, "magnetic_order": "none"}, "notes_on_the_results": {"notes": ["Part of La 5d lies far down, among the s bands, which pull its lower mark down to −11.6 eV, and can pull its centre too, which comes out at −4.22 eV, so neither is given as a value.", "Within 1.5 eV of the Fermi level the density of states, per eV and atom and averaged over about 0.1 eV, is highest (4.35) at +1.40 eV. Unaveraged, it is under 0.002, as in a gap or a very light band, from about −3.24 to −0.89 eV."]}, "run_times": {"this_property": ["Our DFT code, r²SCAN single point with density of states, 2 runs (8 atoms, 324 k-points, 1,600-point k-mesh for the density of states): 28 to 36 s each on 16 vCPUs (AMD EPYC).", "Of these, the runs added for the analysis of the shells (methods run: r²SCAN) used 7.5 vCPU-minutes.", "Of these, the runs added for the analysis of the Fermi level (methods run: r²SCAN) used 9.6 vCPU-minutes.", "A calculation may also rest on runs that weren't added for it."]}}